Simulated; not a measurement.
{"formula": "La2Rh4AuSn3", "space_group": "P-4m2", "property": "Mössbauer parameters", "of": {"nucleus": "197Au"}, "method": {"name": "r²SCAN", "program": "dft", "known_error": "Those of linear gold(I) were 11 to 38% too small, and those of square-planar gold(III) up to 1.9 mm/s off, most of all where the measured one is near zero."}, "notes": ["Spin–orbit coupling is left out, which can move the gradients at and beside Au and Sn. In our tests it moved some heavy elements' by next to nothing, and Bi's in Bi₂Se₃ by over half.", "The line was fitted to shifts from −1.47 to +2.45 mm/s, so one outside that range may be further off."], "structure": {"cell": {"a": 4.383, "c": 11.17}, "sites": [["La", "2g", 0, 0.5, 0.2595], ["Rh", "1a", 0, 0, 0], ["Rh", "1b", 0.5, 0.5, 0], ["Rh", "2g", 0, 0.5, 0.6432], ["Au", "1c", 0.5, 0.5, 0.5], ["Sn", "1d", 0, 0, 0.5], ["Sn", "2g", 0, 0.5, 0.8745]], "relaxed_in": "r²SCAN", "starting_structure": "a calculated one from the Alexandria database"}, "values": {"sites": {"Au": {"isomer_shift_mm_per_s": null, "quadrupole_splitting_mm_per_s": 0.18, "Vzz_1e21_V_per_m2": 1.73, "asymmetry": 0, "Vzz_axis": "along c"}}}, "ground_state": {"method": "r²SCAN", "program": "dft", "energy_above_hull_meV_per_atom": 65, "magnetic_order": "none"}, "notes_on_the_results": {"notes": ["The parameters are for atoms at rest. Velocities are for the γ ray of 77.3 keV. The splitting has the sign of eQVzz, for the ground level's tabulated quadrupole moment Q of +547 mb (Stone, IAEA, INDC(NDS)-0833, 2021).", "At Au the isomer shift comes out as +3.05 mm/s.", "By Löwdin's projections in the DFT code, Au's d orbitals hold 9.64 electrons, and dxy + dx²−y² − (dxz + dyz)/2 − dz² is −0.02, with z along the axis of Vzz. These counts move charge from anions to cations, so they compare only between sites with like neighbours, and to about 0.03 electron. A positive imbalance makes Vzz more positive, but uneven p orbitals, which aren't counted, often outweigh it.", "The isomer shift is against a source in Pt, from the density at the nucleus by a straight line that is fitted to the measured shifts of 12 sites. It misses those by nearly a fifth of their range, so the shift isn't given as a value."]}, "run_times": {"this_property": ["r²SCAN single point with electric field gradients (10 atoms, 1,960 k-points): 6.5 min on 4 vCPUs (Intel Xeon).", "r²SCAN single point with electric field gradients on a coarser k-mesh as a check (10 atoms, 864 k-points): 90 s on 4 vCPUs (Intel Xeon).", "r²SCAN single point (10 atoms, 384 k-points): 51 s on 4 vCPUs (AMD EPYC).", "Together these used 36 vCPU-minutes."]}}